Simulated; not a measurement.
{"formula": "Ni4CuZn2", "space_group": "Immm", "property": "magnetic ground state among collinear orders", "method": {"name": "r²SCAN", "program": "dft", "known_error": "On metals of V to Ni other than oxides and halides in our tests, it told rightly whether a magnet has a net moment or is an antiferromagnet in 82 of 96, made strong magnets' net moments 14% too large on average, and gave moments to 13 of 22 that have no magnetic order. Its competing phases and elements may have used any of our builds. Put on one zero, their energies agreed within 0.13 meV per atom in nine of ten, but about one magnetic run in fifty ended in another state."}, "notes": ["The moments are spins alone, and a site's is that within a sphere whose radius is about 0.4 of its atom's shortest bond.", "A label such as Ni1 counts that element's sites, in the structure's order.", "Moments that are too large can reverse the polarisation's sign, as they do in iron.", "In our tests r²SCAN made most magnetic metals' net moments too large, a few by over half. A weak moment can be several times too large, and even a large one may not be real."], "caution": "Some of these results are doubtful; see the notes after them.", "values": {"magnetic_order": "ferromagnetic", "kind_of_order_is_decided_in_this_method": false, "net_moment_μB_per_formula_unit": 1.66, "magnetisation_T": 0.24, "site_moments_μB": {"Ni1": 0.31, "Ni2": 0.64}, "spin_polarisation_at_fermi_level_percent": -55, "list_of_orders": [{"order": "parallel spins", "energy_meV_per_magnetic_atom": 0}, {"order": "spins opposed in none of the Ni1–Ni2 pairs at 2.38 Å, none of the Ni2–Ni2 pairs at 2.45 Å, all of the Ni1–Ni1 pairs at 4.79 Å and 1/3 of the Ni2–Ni2 pairs at 7.48 Å", "energy_meV_per_magnetic_atom": 4.0}, {"order": "spins opposed in half of the Ni1–Ni2 pairs at 2.38 Å, half of the Ni2–Ni2 pairs at 2.45 Å, none of the Ni1–Ni1 pairs at 4.79 Å and 1/3 of the Ni2–Ni2 pairs at 7.48 Å (0.2 to 0.5 μB on Ni)", "energy_meV_per_magnetic_atom": 35}]}, "structure": {"cell": {"a": 2.491, "b": 3.93, "c": 16.49}, "sites": [["Ni", "4i", 0, 0, 0.1454], ["Ni", "4j", 0.5, 0, 0.2731], ["Cu", "2a", 0, 0, 0], ["Zn", "4i", 0, 0, 0.414]], "relaxed_in": "r²SCAN", "starting_structure": "a calculated one from the Alexandria database"}, "ground_state": {"method": "r²SCAN", "program": "dft", "energy_above_hull_meV_per_atom": 115}, "notes_on_the_results": {"notes": ["By their coarse meshes of k-points, the list's energies can be several meV off.", "The polarisation is averaged over about 0.1 eV, and is negative since it favours the minority spin.", "The magnetic order is undecided, since the lowest states are too close to rank with confidence. One of them has opposed spins and no net moment, and the values are for another.", "This is the lowest state found from 22 collinear starts. The list's distances and energies, per magnetic atom, are from rougher runs with fewer k-points, on the structure relaxed from parallel spins. With the two compared states relaxed and with the full k-points, the best other state lies 0.3 meV per magnetic atom higher. The list leaves out further states, from +36 up. The atoms that count as magnetic here are half of the Ni."]}}